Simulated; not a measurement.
{"formula": "LiUO2(PO4)·4H2O", "space_group": "P4/n", "property": "effective masses", "method": {"name": "r²SCAN+rVV10 without spin–orbit coupling or phonons, as the bare bands' conductivity masses, averaged over each edge's carriers at 300 K", "program": "The DFT code and BoltzTraP2 26.3.1"}, "notes": ["A carrier's mass is the harmonic mean over directions.", "The distance to the next band is the least at one k-point, among the states within 0.1 eV of the edge.", "A density-of-states mass gives the effective density of states at 300 K, and can lie under the conductivity mass where a band isn't parabolic.", "Values are capped at 50 mₑ. A heavier mass is only rough, and the interpolation's noise can make it far too light.", "In reality an actinide's 5f bands are much changed by spin–orbit coupling and by correlation, which are left out, so the figures for any edge that is made of them are only a rough guide.", "Coordinates of k are in the reciprocal axes of the conventional cell.", "The remaining notes are on the crystal's structure and ground state.", "Where empty 5f levels set the gap, that in r²SCAN+rVV10 can be far narrower than a hybrid functional's, and we haven't tested it against measurement.", "With spin–orbit coupling a gap in r²SCAN+rVV10 is usually too narrow, so it needn't be nearer the real one than the gap without."], "caution": "Some of these results are doubtful; see the notes after them.", "values": {"electron_mass_mₑ": "over 50", "electron_masses_by_direction_mₑ": {"in the ab plane": "over 50", "along c": "over 50"}, "electron_density_of_states_mass_mₑ": 43, "effective_density_of_conduction_states_at_300_K_per_cm3": 7.1e+21, "conduction_bottom_at": "Γ", "distance_to_the_next_conduction_band_eV": 0.0, "hole_mass_mₑ": 9.8, "hole_masses_by_direction_mₑ": {"in the ab plane": 7.0, "along c": "over 50"}, "hole_density_of_states_mass_mₑ": 15, "effective_density_of_valence_states_at_300_K_per_cm3": 1.5e+21, "valence_top_at": "M", "distance_to_the_next_valence_band_eV": 0.0}, "structure": {"origin_choice": 2, "cell": {"a": 6.874, "c": 8.987}, "sites": [["Li", "2a", 0.25, 0.75, 0], ["U", "2c", 0.25, 0.25, 0.3989], ["H", "8g", 0.0807, 0.1058, 0.8838], ["H", "8g", 0.0761, 0.8348, 0.2293], ["P", "2b", 0.25, 0.75, 0.5], ["O", "2c", 0.25, 0.25, 0.2003], ["O", "2c", 0.25, 0.25, 0.5973], ["O", "8g", 0.0308, 0.8063, 0.1284], ["O", "8g", 0.0798, 0.6924, 0.6021]], "relaxed_in": "r²SCAN+rVV10", "starting_structure": "a measured one from the Crystallography Open Database"}, "ground_state": {"method": "r²SCAN+rVV10", "program": "dft", "energy_above_hull_meV_per_atom": 0, "magnetic_order": "none"}, "notes_on_the_results": {"notes": ["The conduction band comes within 0.02 eV of its bottom at M too.", "Electrons, whose edge lies at Γ: 780 mₑ in the ab plane and over 100000 along c, with a harmonic mean of 1200. Their band comes within 0.02 eV of that edge at M, where the gap counts as direct. Their density-of-states mass, with all bands and valleys, is 43.2 mₑ. At the edge's own wavevector, the next band lies 0.02 eV higher. Among the states within 0.1 eV of the edge, that vertical distance falls to zero.", "Holes, whose edge lies at M: 6.95 mₑ in the ab plane and 57 along c, with a harmonic mean of 9.83. Their density-of-states mass, with all bands and valleys, is 15.1 mₑ. Two bands meet at the edge.", "HSE06 puts the conduction bottom near k = (0.25, 0.25, 0), so the electrons' masses may differ from these.", "HSE06 puts the valence top near k = (0.25, 0.25, 0), so the holes' masses may differ from these.", "With spin–orbit coupling the conduction bottom is at a point near k = (0.42, 0.42, 0.5), so the electrons' masses may differ from these."], "on_the_method": {"known_error": "We have no test on bands as narrow as its electrons' and holes', whose masses depend strongly on the functional, and whose real carriers often hop as small polarons."}}, "run_times": {"this_property": ["r²SCAN+rVV10 single point with band energies, 6 runs (42 atoms, 36 k-points): from 14 s (bands at 1 k-point) to 64 s (bands at 320 k-points) on 16 vCPUs (AMD EPYC), summing to 3.4 min.", "BoltzTraP2, band interpolation and Boltzmann transport (42 atoms, 12 bands, 257 irreducible k-points): 4 s on 4 vCPUs (Intel Xeon).", "Together these used 54 vCPU-minutes."]}}